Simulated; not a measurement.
{"formula": "Bi2SiO5", "space_group": "Pnma", "property": "elastic stiffness", "method": {"name": "r²SCAN, from the stresses under small strains with the atoms relaxed, at 0 K", "program": "dft", "known_error": "In our tests of r²SCAN on semiconductors and insulators without moments, the bulk modulus was typically 6% from the measured one (167 crystals), and the shear modulus 4%, mostly too high (57)."}, "notes": ["The values leave out spin–orbit coupling.", "The remaining notes are on the crystal's structure and ground state.", "With spin–orbit coupling a gap in r²SCAN is usually too narrow, so it needn't be nearer the real one than the gap without."], "caution": "Some of these results are doubtful; see the notes after them.", "structure": {"cell": {"a": 10.914, "b": 3.851, "c": 10.953}, "sites": [["Bi", "4c", 0.0578, 0.25, 0.2118], ["Bi", "4c", 0.1482, 0.25, 0.5381], ["Si", "4c", 0.2168, 0.25, 0.8484], ["O", "4c", 0.0049, 0.25, 0.3971], ["O", "4c", 0.0757, 0.25, 0.8016], ["O", "4c", 0.2492, 0.25, -0.003], ["O", "4c", 0.2647, 0.25, 0.359], ["O", "4c", 0.3243, 0.25, 0.7414]], "relaxed_in": "r²SCAN", "starting_structure": "a calculated one from the Materials Project"}, "values": {"bulk_modulus_GPa": null, "shear_modulus_GPa": null, "young_modulus_GPa": null, "poisson_ratio": null, "elastically_stable": null, "elastic_constants_GPa": null, "density_g_per_cm3": 7.59}, "ground_state": {"method": "r²SCAN", "program": "dft", "energy_above_hull_meV_per_atom": 115, "magnetic_order": "none"}, "notes_on_the_results": {"notes": ["A strain of about 1% moves atoms by up to 0.20 Å, and that cell ends about 9 meV per atom below the relaxed crystal. So the crystal is unstable, or only a small barrier keeps it from a lower structure, and there are no reliable elastic constants. Atoms of the site Si move furthest, one of them roughly along b, under the strain ε₁ = +1%, ε₄ = +1.5% (x along a and y in the plane of a and b).", "A linear fit to the stresses all the same gives, in GPa, C₁₁ = 136, C₁₂ = 67.9, C₁₃ = 13.9, C₂₂ = 135, C₂₃ = 12.3, C₃₃ = 49.7, C₄₄ = 36.6, C₅₅ = 40.4, C₆₆ = 14.4 (atoms relaxed under strains of about 1%, x along a and y in the plane of a and b). Hill's mean of those gives a bulk modulus of 47.8 GPa and a shear modulus of 30.2 GPa. These numbers may be far off, and don't count as results.", "That fit includes the lower structure's stress, so its numbers aren't this crystal's.", "The remaining notes are on the crystal's structure and ground state.", "Another structure of this formula, one from the Materials Project in space group Cmc2_1, lies 104 meV per atom below the crystal.", "Without spin–orbit coupling, a wide gap in r²SCAN of an oxide of Bi is typically within about 10% of the measured edge of absorption."]}, "run_times": {"this_property": ["r²SCAN relaxation in a fixed cell for the elastic constants, 6 runs (32 atoms, 40 k-points): from 21 s (7 steps) to 73 s (9 steps) on 16 vCPUs, summing to 4.3 min."]}}